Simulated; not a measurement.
{"formula": "Mg2Te2O7", "space_group": "Cm", "property": "electronic permittivity and Born charges", "method": {"name": "HSE06 perturbation theory, with the ions held, on the structure from r²SCAN", "program": "dft", "known_error": "In our tests of HSE06 on 19 crystals without moments, the electronic permittivity was typically 2% from the measured one, and at worst 35% too low."}, "notes": ["The indices and the reflectance, at normal incidence, hold well below the gap and above the vibrations, and the polarisability is by Clausius and Mossotti's relation. A single permittivity is a mean over directions, and the single index and the reflectance follow from the mean electronic permittivity. The principal indices are listed lowest first, and the birefringence is their spread.", "Tensors have x along a and y in the plane of a and b, and a Born tensor is that of the atom at its site's listed position, with a row for each direction of the field. An element's sites are numbered in the structure's order.", "The structure's stability wasn't tested in HSE06.", "The values leave out spin–orbit coupling.", "The remaining notes are on the crystal's structure and ground state.", "The gap in r²SCAN is typically 20 to 30% too narrow, by our tests."], "caution": "Some of these results are doubtful; see the notes after them.", "values": {"electronic_permittivity": 3.36, "refractive_index": 1.83, "principal_refractive_indices": [1.741, 1.798, 1.952], "birefringence": 0.211, "reflectance_below_the_gap": 0.086, "electronic_polarisability_Å3_per_formula_unit": 15.2, "electronic_permittivity_tensor": [[3.8, 0, -0.07], [0, 3.23, 0], [-0.07, 0, 3.04]], "born_charges_e": [{"site": "Mg", "mean": 2.27, "tensor": [[2.01, -0.24, 0.07], [0.26, 2.26, -0.23], [-0.05, 0.04, 2.52]]}, {"site": "Te1", "mean": 4.51, "tensor": [[5.43, 0, -0.76], [0, 3.96, 0], [-0.51, 0, 4.15]]}, {"site": "Te2", "mean": 3.89, "tensor": [[6.0, 0, 0.17], [0, 3.36, 0], [-0.02, 0, 2.31]]}, {"site": "O1", "mean": -2.17, "tensor": [[-3.5, 0, -0.38], [0, -1.2, 0], [-0.47, 0, -1.81]]}, {"site": "O2", "mean": -1.85, "tensor": [[-1.93, 0, 0.41], [0, -1.64, 0], [0.53, 0, -1.98]]}, {"site": "O3", "mean": -2.02, "tensor": [[-3.7, 0, 0.16], [0, -1.02, 0], [0.56, 0, -1.35]]}, {"site": "O4", "mean": -1.74, "tensor": [[-1.68, 0.03, 0.15], [0.06, -1.95, -0.84], [0.05, -0.47, -1.59]]}, {"site": "O5", "mean": -1.7, "tensor": [[-1.48, -0.16, -0.01], [-0.16, -2.04, -0.4], [-0.04, -0.27, -1.59]]}]}, "structure": {"cell": {"a": 6.773, "b": 8.132, "c": 5.298, "beta": 96.07}, "sites": [["Mg", "4b", 0, 0.1984, 0], ["Te", "2a", 0.2654, 0, 0.567], ["Te", "2a", 0.7218, 0, 0.371], ["O", "2a", 0.0524, 0, 0.3054], ["O", "2a", 0.0801, 0, 0.8094], ["O", "2a", 0.4293, 0, 0.2801], ["O", "4b", 0.2349, 0.3285, 0.1356], ["O", "4b", 0.386, 0.1922, 0.6793]], "relaxed_in": "r²SCAN", "starting_structure": "a calculated one from the Alexandria database"}, "ground_state": {"method": "r²SCAN", "program": "dft", "energy_above_hull_meV_per_atom": 59, "magnetic_order": "none"}, "notes_on_the_results": {"notes": ["Those differ slightly, which adds to the error of any difference between the runs, and can by itself fail a check.", "The field's first k-mesh was too coarse, so HSE06's response is from a finer one.", "The remaining notes are on the crystal's structure and ground state.", "In a separate calculation of its elastic constants at 0 K, a strain lowered the structure's energy, so it came out mechanically unstable. These values are for it undistorted."]}, "run_times": {"this_property": ["HSE06 single point (11 atoms, 24 k-points): 18 s on 16 vCPUs (Intel Xeon).", "HSE06 DFPT permittivity and Born charges with their ground state (11 atoms, 24 k-points): 4.8 min on 16 vCPUs (Intel Xeon).", "HSE06 DFPT permittivity and Born charges with their ground state (11 atoms, 75 k-points, further k-points of its own for the field's response): 53 s on 16 vCPUs (AMD EPYC).", "Together these used 96 vCPU-minutes."]}}